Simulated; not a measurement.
{"material": "amorphous Si₈₈P₁₂ oxide", "nominal_atomic_percent": {"O": 67.32, "P": 3.92, "Si": 28.76}, "how_its_cells_were_made": "The learned potential PET-MAD-S 1.6 cooled 6 melts of about 101 atoms (starting temperature 4300 to 4400 K) at 95 to 98 K/ps, with its pressure corrected to DFT's, to 45% of their starting temperature, and then to 300 K in a few ps. VASP, in r²SCAN+rVV10 without spin, then relaxed each glass's atoms and volume at 0 K. Springs kept the hot anions from pairing. So fast a quench leaves more disorder than a real glass has, and the composition may really crystallise or unmix.", "cell": "Number 2 of 6. One cell's values scatter about the glass's.", "atoms_in_the_cell": {"O": 68, "P": 4, "Si": 29}, "structure": {"method": "A learned potential's quench, last relaxed in r²SCAN+rVV10 by our DFT code.", "cubic_cell_side_angstrom": 11.496, "positions_angstrom": {"O": [[0.5, 8.63, 4.07], [4.47, 2.31, 0.96], [10.66, 2.7, 1.28], [9.02, 5.5, 10.65], [5.75, 0.52, 2.4], [4.34, 5.96, 8.89], [6.59, 9.08, 11.19], [1.96, 4.7, 9.68], [6.19, 8.54, 7.7], [3.13, 0.31, 1.91], [8.43, 7.88, 9.77], [5.43, 3.9, 7.69], [6.8, 2.24, 6.17], [8.35, 0.39, 1.66], [5.0, 11.46, 11.45], [6.79, 5.18, 0.43], [4.65, 9.11, 1.48], [8.31, 7.38, 0.82], [1.03, 10.33, 2.28], [4.44, 2.88, 5.41], [4.07, 9.08, 10.36], [4.56, 4.39, 10.88], [5.01, 6.98, 11.46], [1.71, 9.47, 11.28], [1.46, 2.6, 8.18], [6.98, 5.73, 8.98], [10.86, 1.1, 7.65], [7.19, 2.71, 2.3], [2.58, 4.45, 6.34], [11.22, 3.41, 4.36], [9.36, 6.19, 8.01], [0.95, 1.25, 3.19], [0.15, 5.23, 7.09], [9.71, 5.42, 5.48], [10.12, 0.81, 11.16], [4.97, 7.33, 3.31], [1.56, 9.25, 6.34], [6.32, 11.16, 6.29], [4.1, 5.23, 4.39], [5.86, 6.25, 6.69], [8.69, 2.06, 8.58], [10.86, 7.67, 6.35], [2.42, 7.22, 10.33], [3.16, 9.44, 3.74], [2.93, 2.39, 10.33], [7.54, 0.42, 10.68], [0.9, 0.91, 0.61], [2.16, 6.6, 7.86], [8.77, 4.94, 1.91], [8.6, 3.55, 4.17], [1.14, 1.69, 5.74], [2.19, 9.18, 8.81], [5.76, 11.11, 8.94], [9.76, 2.99, 6.48], [7.61, 0.71, 4.14], [4.64, 1.34, 7.42], [2.29, 3.32, 3.97], [7.15, 7.93, 5.29], [4.54, 5.22, 1.83], [9.02, 9.9, 11.49], [8.83, 0.66, 6.42], [2.4, 7.84, 2.2], [1.58, 6.72, 5.39], [1.7, 0.01, 7.7], [5.56, 2.06, 10.06], [0.28, 2.63, 10.48], [3.93, 10.29, 7.13], [6.6, 5.11, 3.42]], "P": [[9.46, 1.74, 7.39], [6.44, 7.7, 6.53], [2.53, 8.8, 10.28], [11.18, 1.84, 0.22]], "Si": [[5.17, 11.29, 7.45], [8.13, 8.58, 11.2], [3.34, 3.96, 4.99], [8.76, 0.01, 0.14], [0.73, 8.1, 5.57], [5.22, 5.45, 0.4], [7.25, 1.11, 2.62], [1.64, 3.1, 9.69], [1.52, 0.33, 2.0], [10.36, 6.17, 6.76], [2.37, 10.07, 7.46], [5.99, 0.5, 10.26], [8.29, 5.75, 0.6], [4.57, 0.73, 1.33], [7.35, 0.78, 5.72], [8.47, 6.31, 9.34], [3.89, 8.38, 2.71], [5.11, 5.71, 3.26], [0.99, 2.41, 4.29], [0.94, 1.36, 7.29], [9.86, 3.85, 5.1], [4.39, 2.79, 10.91], [2.76, 6.05, 9.24], [5.64, 5.43, 8.14], [7.78, 4.1, 2.91], [1.67, 9.07, 3.04], [5.33, 2.62, 6.72], [1.63, 5.7, 6.64], [5.1, 8.58, 0.02]]}}, "density": {"method": "The volume that VASP's r²SCAN+rVV10 gave after the learned potential's quench.", "known_error": "It was 4% from the measured density (root mean square) in 45 oxide glasses and dense films.", "g_per_cm3": 2.21}, "thermal_conductivity": {"method": "Calculated by the harmonic theory of Allen and Feldman, in r²SCAN+rVV10 without spin, by our plane-wave PAW DFT code. That relaxed the cell's atoms again at its volume, to 0.003 eV/Å, and found its force constants by perturbation theory, at 500 eV and Γ. They were interpolated to 4×4×4 wavevectors, with the long-ranged forces of the Born charges. A mode's diffusivity sums its couplings to the others by the heat flux, and we gave that sum's delta function a Gaussian's standard deviation of 1.5 meV, which is four spacings of the lower half of the modes. The modes have Bose–Einstein statistics, and the structure is frozen at every temperature. Anharmonicity, the long free paths of sound waves, any electrons' heat and a film's interfaces are left out.", "known_error": "It usually reads low, and it failed its check on films. For about 55 bulk oxide glasses at room temperature, it gave a median 0.8 of the measured value, and 0.65 to 1.1 for eight in ten. About a quarter of those were measured as diffusivities, which we multiplied by our own heat capacities. For 19 oxide and nitride films the median was 0.8 too, but that range was 0.5 to 1.6, and it predicted the changes between one laboratory's films no better than assuming none. In–Zn and In–Ga–Zn oxides read 0.45 to 0.75, and no oxide of Hf or Zr could be checked. Other temperatures are nearly unchecked, and the cold values can be much lower still, as Si₃N₄'s was at 100 K.", "at_300_k_w_per_m_k": 0.842, "along_x_y_and_z_at_300_k_w_per_m_k": [0.856, 0.815, 0.853], "by_temperature_w_per_m_k": {"100 K": 0.422, "150 K": 0.584, "200 K": 0.696, "250 K": 0.779, "300 K": 0.842, "400 K": 0.93, "500 K": 0.986, "600 K": 1.02}}, "dielectric_response": {"method": "Perturbation theory in r²SCAN+rVV10 by our DFT code, on a shifted 2×2×2 mesh, with the ions' part from the harmonic modes at Γ. One soft mode can dominate that part in a cell.", "known_error": "These weren't themselves checked against measurements. In 356 oxide cells both constants were a median 2% above those of a method in VASP, whose static constant erred by about 25% against measured oxides. That one was 1.6 to 1.8 times too high for five of nine films with much La or Zr, and only 0.4 to 0.6 of the four highest measured constants, those of Nb₂O₅, SrTa₂O₆, LaLuO₃ and a bismuth borate.", "electronic_dielectric_constant": 2.14, "static_dielectric_constant": 3.75, "mean_born_charges_e": {"O": -1.55, "P": 3.1, "Si": 3.22}}, "run_times": ["r²SCAN+rVV10 relaxation, perturbation theory with a field and Allen–Feldman sums in our DFT code (101 atoms): 314 s on 16 vCPUs (AMD EPYC)."]}